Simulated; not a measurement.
{"material": "amorphous Si₀.₆Ga₀.₄O₁.₈ on 4H-SiC", "family": "amorphous insulators on GaN and silicon carbide", "design": {"channel": "4H-SiC", "host": "Si", "guest": "Ga", "share": 0.4, "nitrogen": 0}, "what": "one periodic stack of amorphous Si₀.₆Ga₀.₄O₁.₈ and 4H-SiC(0001), with two interfaces", "formula": "Ga16C120H24O84Si144", "method": "Quenched from the melt with the learned potential PET-MAD, and partly relaxed in r²SCAN with the channel's inner planes held. The barriers use this stack's line-up, HSE06 edges for the channel, and dielectric-dependent PBE0 edges for the vibrating glass. The channel is two mirrored halves, whose backs are capped with hydrogen and face each other across a gap.", "check_against_measurements": {"summary": "Barriers for holes were compared with 18 photoemission values from three groups, mostly of simple oxides on GaN. A change of insulator within one group's values was 0.63 eV off, against 1.03 eV for predicting no change, but among the metal oxides alone it was hardly better than predicting no change. Barriers for electrons failed the same check (1.6 eV off, no better than no change), and oxynitrides, the interface's own dipole and the other properties are unchecked.", "properties": {"barrier for holes": {"bar": "missed, with an error in a change of 0.63 eV, where 0.5 was allowed and predicting no change gives 1.03", "least_change_taken_as_resolved": "0.65 eV"}}, "failed": {"barrier for electrons": "an error in a change of 1.63 eV, against a bar of 0.50 and 1.60 for predicting no change"}}, "known_limit": "Against 12 measured cases on GaN and SiC, ten of this method's conduction edges were within about 0.8 eV, as often high as low. MgO's was about 3 eV too low, and that of an oxide of Al and Ti 1.5 eV too high. So a change in the barrier for electrons between insulators was no better than predicting none.", "caveats": ["By our own rule, a cell is partly crystallised if its cations' strongest Bragg peak is over half a perfect crystal's. Glassy ones have 0.15 to 0.4 of it, and some lie between.", "The hybrid's gaps of these glasses can miss those of real films by about 2 eV either way. Silica's is 9.9 eV against a measured 8.9 (Afanas'ev and Stesmans, 2000), and MgO's barriers on GaN are 2.3 eV for holes and 0.1 for electrons, against a measured 1.2 and 2.8 (Supardan and colleagues, 2019)."], "against_photoemission": "This very pair wasn't compared. In the check's SiO₂ on 4H-SiC, the insulator's conduction edge over the channel's valence edge is 0.13 eV above one group's measured value, and the barrier for holes is 0.88 eV above one group's measured value. This design may miss by another amount.", "quench_ps": 13.8, "partly_crystallised": false, "strongest_bragg_peak_of_the_cations": 0.242, "barriers_ev": {"electrons": 0.67, "holes": 3.503}, "r2scan_gap_at_one_k_point_ev": 2.658, "largest_force_left_ev_angstrom": 0.13, "structure_from_learned_potential": {"lattice_angstrom": [[9.228, 5.328, 0.0], [-9.228, 5.328, 0.0], [0.0, 0.0, 45.921]], "sites_fractional": [["Si", 0.9986, 0.5031, 0.5963], ["Si", 0.1683, 0.8429, 0.5991], ["Si", 0.9936, 0.999, 0.5972], ["Si", 0.1634, 0.3421, 0.5992], ["Si", 0.3407, 0.6704, 0.5988], ["Si", 0.3316, 0.1694, 0.5968], ["Si", 0.5013, 0.5014, 0.5967], ["Si", 0.6635, 0.8357, 0.595], ["Si", 0.4993, 0.0019, 0.596], ["Si", 0.6663, 0.3358, 0.5947], ["Si", 0.8308, 0.6669, 0.5959], ["Si", 0.8312, 0.1666, 0.595], ["C", 0.1704, 0.6728, 0.5857], ["C", 0.3325, 0.0033, 0.583], ["C", 0.1625, 0.1705, 0.5853], ["C", 0.3335, 0.501, 0.5842], ["C", 0.4984, 0.8357, 0.5823], ["C", 0.4976, 0.3341, 0.5825], ["C", 0.6654, 0.6684, 0.5823], ["C", 0.8316, 0.0009, 0.582], ["C", 0.6656, 0.1685, 0.5825], ["C", 0.8339, 0.503, 0.582], ["C", 0.9993, 0.8345, 0.5839], ["C", 0.9985, 0.3358, 0.5829], ["Si", 0.1679, 0.6686, 0.5431], ["Si", 0.3328, 0.0001, 0.5421], ["Si", 0.1658, 0.1679, 0.5429], ["Si", 0.3332, 0.4999, 0.5426], ["Si", 0.4991, 0.8332, 0.5417], ["Si", 0.4991, 0.3333, 0.5417], ["Si", 0.6663, 0.6667, 0.5416], ["Si", 0.8333, 1.0, 0.5414], ["Si", 0.6663, 0.1668, 0.5415], ["Si", 0.8338, 0.5007, 0.5414], ["Si", 0.0001, 0.8333, 0.5423], ["Si", 0.0002, 0.3337, 0.5419], ["C", 0.1667, 0.5, 0.5284], ["C", 0.3333, 0.8333, 0.5284], ["C", 0.1667, 1.0, 0.5284], ["C", 0.3333, 0.3333, 0.5284], ["C", 0.5, 0.6667, 0.5284], ["C", 0.5, 0.1667, 0.5284], ["C", 0.6667, 0.5, 0.5284], ["C", 0.8333, 0.8333, 0.5284], ["C", 0.6667, 1.0, 0.5284], ["C", 0.8333, 0.3333, 0.5284], ["C", 0.0, 0.6667, 0.5284], ["C", 0.0, 0.1667, 0.5284], ["Si", 0.1667, 0.5, 0.4871], ["Si", 0.3333, 0.8333, 0.4871], ["Si", 0.1667, 1.0, 0.4871], ["Si", 0.3333, 0.3333, 0.4871], ["Si", 0.5, 0.6667, 0.4871], ["Si", 0.5, 0.1667, 0.4871], ["Si", 0.6667, 0.5, 0.4871], ["Si", 0.8333, 0.8333, 0.4871], ["Si", 0.6667, 1.0, 0.4871], ["Si", 0.8333, 0.3333, 0.4871], ["Si", 0.0, 0.6667, 0.4871], ["Si", 0.0, 0.1667, 0.4871], ["C", 0.1667, 0.6667, 0.4734], ["C", 0.3333, 0.0, 0.4734], ["C", 0.1667, 0.1667, 0.4734], ["C", 0.3333, 0.5, 0.4734], ["C", 0.5, 0.8333, 0.4734], ["C", 0.5, 0.3333, 0.4734], ["C", 0.6667, 0.6667, 0.4734], ["C", 0.8333, 0.0, 0.4734], ["C", 0.6667, 0.1667, 0.4734], ["C", 0.8333, 0.5, 0.4734], ["C", 0.0, 0.8333, 0.4734], ["C", 0.0, 0.3333, 0.4734], ["Si", 0.1667, 0.6667, 0.4323], ["Si", 0.3333, 0.0, 0.4323], ["Si", 0.1667, 0.1667, 0.4323], ["Si", 0.3333, 0.5, 0.4323], ["Si", 0.5, 0.8333, 0.4323], ["Si", 0.5, 0.3333, 0.4323], ["Si", 0.6667, 0.6667, 0.4323], ["Si", 0.8333, 0.0, 0.4323], ["Si", 0.6667, 0.1667, 0.4323], ["Si", 0.8333, 0.5, 0.4323], ["Si", 0.0, 0.8333, 0.4323], ["Si", 0.0, 0.3333, 0.4323], ["C", 1.0, 0.5, 0.4187], ["C", 0.1667, 0.8333, 0.4187], ["C", 0.0, 0.0, 0.4187], ["C", 0.1667, 0.3333, 0.4187], ["C", 0.3333, 0.6667, 0.4187], ["C", 0.3333, 0.1667, 0.4187], ["C", 0.5, 0.5, 0.4187], ["C", 0.6667, 0.8333, 0.4187], ["C", 0.5, 1.0, 0.4187], ["C", 0.6667, 0.3333, 0.4187], ["C", 0.8333, 0.6667, 0.4187], ["C", 0.8333, 0.1667, 0.4187], ["Si", 1.0, 0.5, 0.3774], ["Si", 0.1667, 0.8333, 0.3774], ["Si", 0.0, 0.0, 0.3774], ["Si", 0.1667, 0.3333, 0.3774], ["Si", 0.3333, 0.6667, 0.3774], ["Si", 0.3333, 0.1667, 0.3774], ["Si", 0.5, 0.5, 0.3774], ["Si", 0.6667, 0.8333, 0.3774], ["Si", 0.5, 1.0, 0.3774], ["Si", 0.6667, 0.3333, 0.3774], ["Si", 0.8333, 0.6667, 0.3774], ["Si", 0.8333, 0.1667, 0.3774], ["C", 0.1667, 0.6667, 0.3637], ["C", 0.3333, 0.0, 0.3637], ["C", 0.1667, 0.1667, 0.3637], ["C", 0.3333, 0.5, 0.3637], ["C", 0.5, 0.8333, 0.3637], ["C", 0.5, 0.3333, 0.3637], ["C", 0.6667, 0.6667, 0.3637], ["C", 0.8333, 0.0, 0.3637], ["C", 0.6667, 0.1667, 0.3637], ["C", 0.8333, 0.5, 0.3637], ["C", 0.0, 0.8333, 0.3637], ["C", 0.0, 0.3333, 0.3637], ["H", 0.1667, 0.6667, 0.3404], ["H", 0.3333, 0.0, 0.3404], ["H", 0.1667, 0.1667, 0.3404], ["H", 0.3333, 0.5, 0.3404], ["H", 0.5, 0.8333, 0.3404], ["H", 0.5, 0.3333, 0.3404], ["H", 0.6667, 0.6667, 0.3404], ["H", 0.8333, 0.0, 0.3404], ["H", 0.6667, 0.1667, 0.3404], ["H", 0.8333, 0.5, 0.3404], ["H", 0.0, 0.8333, 0.3404], ["H", 0.0, 0.3333, 0.3404], ["Si", 0.0002, 0.5008, 0.0015], ["Si", 0.1651, 0.8302, 0.001], ["Si", 0.0009, 0.9989, 0.0007], ["Si", 0.1682, 0.3392, 0.9975], ["Si", 0.3375, 0.6717, 0.0013], ["Si", 0.3344, 0.1625, 0.9996], ["Si", 0.5002, 0.4976, 0.9984], ["Si", 0.6655, 0.8346, 0.9994], ["Si", 0.5011, 0.0007, 0.001], ["Si", 0.6685, 0.336, 0.9996], ["Si", 0.8373, 0.6659, 0.0001], ["Si", 0.8322, 0.1682, 0.9991], ["C", 0.1686, 0.6663, 0.0147], ["C", 0.3326, 0.9969, 0.014], ["C", 0.1684, 0.1702, 0.012], ["C", 0.335, 0.5016, 0.0126], ["C", 0.5033, 0.836, 0.0152], ["C", 0.4993, 0.332, 0.0134], ["C", 0.6684, 0.6675, 0.0119], ["C", 0.8332, 0.0009, 0.0128], ["C", 0.6671, 0.1682, 0.0134], ["C", 0.8339, 0.5003, 0.0148], ["C", 0.0005, 0.8334, 0.0147], ["C", 0.0004, 0.333, 0.0129], ["Si", 0.1671, 0.6667, 0.0553], ["Si", 0.3332, 0.9994, 0.055], ["Si", 0.1674, 0.168, 0.0541], ["Si", 0.3334, 0.4997, 0.0543], ["Si", 0.5008, 0.8338, 0.0554], ["Si", 0.4998, 0.3331, 0.0544], ["Si", 0.6669, 0.6668, 0.0541], ["Si", 0.8328, 0.0, 0.0545], ["Si", 0.6669, 0.1671, 0.0546], ["Si", 0.8331, 0.5, 0.0552], ["Si", 0.9999, 0.8331, 0.0552], ["Si", 0.0001, 0.333, 0.0545], ["C", 0.1667, 0.5, 0.0684], ["C", 0.3333, 0.8333, 0.0684], ["C", 0.1667, 1.0, 0.0684], ["C", 0.3333, 0.3333, 0.0684], ["C", 0.5, 0.6667, 0.0684], ["C", 0.5, 0.1667, 0.0684], ["C", 0.6667, 0.5, 0.0684], ["C", 0.8333, 0.8333, 0.0684], ["C", 0.6667, 1.0, 0.0684], ["C", 0.8333, 0.3333, 0.0684], ["C", 0.0, 0.6667, 0.0684], ["C", 0.0, 0.1667, 0.0684], ["Si", 0.1667, 0.5, 0.1097], ["Si", 0.3333, 0.8333, 0.1097], ["Si", 0.1667, 1.0, 0.1097], ["Si", 0.3333, 0.3333, 0.1097], ["Si", 0.5, 0.6667, 0.1097], ["Si", 0.5, 0.1667, 0.1097], ["Si", 0.6667, 0.5, 0.1097], ["Si", 0.8333, 0.8333, 0.1097], ["Si", 0.6667, 1.0, 0.1097], ["Si", 0.8333, 0.3333, 0.1097], ["Si", 0.0, 0.6667, 0.1097], ["Si", 0.0, 0.1667, 0.1097], ["C", 0.1667, 0.6667, 0.1234], ["C", 0.3333, 0.0, 0.1234], ["C", 0.1667, 0.1667, 0.1234], ["C", 0.3333, 0.5, 0.1234], ["C", 0.5, 0.8333, 0.1234], ["C", 0.5, 0.3333, 0.1234], ["C", 0.6667, 0.6667, 0.1234], ["C", 0.8333, 0.0, 0.1234], ["C", 0.6667, 0.1667, 0.1234], ["C", 0.8333, 0.5, 0.1234], ["C", 0.0, 0.8333, 0.1234], ["C", 0.0, 0.3333, 0.1234], ["Si", 0.1667, 0.6667, 0.1645], ["Si", 0.3333, 0.0, 0.1645], ["Si", 0.1667, 0.1667, 0.1645], ["Si", 0.3333, 0.5, 0.1645], ["Si", 0.5, 0.8333, 0.1645], ["Si", 0.5, 0.3333, 0.1645], ["Si", 0.6667, 0.6667, 0.1645], ["Si", 0.8333, 0.0, 0.1645], ["Si", 0.6667, 0.1667, 0.1645], ["Si", 0.8333, 0.5, 0.1645], ["Si", 0.0, 0.8333, 0.1645], ["Si", 0.0, 0.3333, 0.1645], ["C", 1.0, 0.5, 0.1781], ["C", 0.1667, 0.8333, 0.1781], ["C", 0.0, 0.0, 0.1781], ["C", 0.1667, 0.3333, 0.1781], ["C", 0.3333, 0.6667, 0.1781], ["C", 0.3333, 0.1667, 0.1781], ["C", 0.5, 0.5, 0.1781], ["C", 0.6667, 0.8333, 0.1781], ["C", 0.5, 1.0, 0.1781], ["C", 0.6667, 0.3333, 0.1781], ["C", 0.8333, 0.6667, 0.1781], ["C", 0.8333, 0.1667, 0.1781], ["Si", 1.0, 0.5, 0.2193], ["Si", 0.1667, 0.8333, 0.2193], ["Si", 0.0, 0.0, 0.2193], ["Si", 0.1667, 0.3333, 0.2193], ["Si", 0.3333, 0.6667, 0.2193], ["Si", 0.3333, 0.1667, 0.2193], ["Si", 0.5, 0.5, 0.2193], ["Si", 0.6667, 0.8333, 0.2193], ["Si", 0.5, 1.0, 0.2193], ["Si", 0.6667, 0.3333, 0.2193], ["Si", 0.8333, 0.6667, 0.2193], ["Si", 0.8333, 0.1667, 0.2193], ["C", 0.1667, 0.6667, 0.2331], ["C", 0.3333, 0.0, 0.2331], ["C", 0.1667, 0.1667, 0.2331], ["C", 0.3333, 0.5, 0.2331], ["C", 0.5, 0.8333, 0.2331], ["C", 0.5, 0.3333, 0.2331], ["C", 0.6667, 0.6667, 0.2331], ["C", 0.8333, 0.0, 0.2331], ["C", 0.6667, 0.1667, 0.2331], ["C", 0.8333, 0.5, 0.2331], ["C", 0.0, 0.8333, 0.2331], ["C", 0.0, 0.3333, 0.2331], ["H", 0.1667, 0.6667, 0.2564], ["H", 0.3333, 0.0, 0.2564], ["H", 0.1667, 0.1667, 0.2564], ["H", 0.3333, 0.5, 0.2564], ["H", 0.5, 0.8333, 0.2564], ["H", 0.5, 0.3333, 0.2564], ["H", 0.6667, 0.6667, 0.2564], ["H", 0.8333, 0.0, 0.2564], ["H", 0.6667, 0.1667, 0.2564], ["H", 0.8333, 0.5, 0.2564], ["H", 0.0, 0.8333, 0.2564], ["H", 0.0, 0.3333, 0.2564], ["Ga", 0.3555, 0.6711, 0.8926], ["Ga", 0.7608, 0.7377, 0.9008], ["O", 0.0046, 0.4063, 0.7647], ["O", 0.6856, 0.7438, 0.6777], ["O", 0.0192, 0.6567, 0.917], ["O", 0.6858, 0.3157, 0.7351], ["O", 0.249, 0.3538, 0.9084], ["O", 0.9967, 0.7476, 0.7066], ["O", 0.5009, 0.985, 0.9651], ["O", 0.1179, 0.3118, 0.8017], ["Si", 0.3468, 0.4144, 0.8796], ["Si", 0.8287, 0.7081, 0.7913], ["O", 0.1769, 0.0991, 0.9207], ["O", 0.3602, 0.7, 0.966], ["O", 0.4529, 0.349, 0.8676], ["O", 0.2345, 0.7105, 0.7358], ["O", 0.7809, 0.6749, 0.8638], ["O", 0.491, 0.8448, 0.9152], ["O", 0.5266, 0.5012, 0.6325], ["Si", 0.2395, 0.313, 0.8222], ["O", 0.1391, 0.0025, 0.7343], ["Ga", 0.6246, 0.988, 0.7655], ["O", 0.9505, 0.8552, 0.9139], ["O", 0.9228, 0.0793, 0.9209], ["O", 0.8318, 0.0433, 0.6814], ["O", 0.4594, 0.2954, 0.7635], ["Si", 0.9904, 0.8479, 0.7319], ["O", 0.6705, 0.4688, 0.6785], ["O", 0.6633, 0.155, 0.675], ["Si", 0.6326, 0.9592, 0.8924], ["Si", 0.8588, 0.1819, 0.9292], ["O", 0.8089, 0.647, 0.6319], ["O", 0.995, 0.4973, 0.6317], ["O", 0.1707, 0.5805, 0.6773], ["O", 0.8255, 0.1709, 0.9637], ["O", 0.8604, 0.6609, 0.9645], ["Ga", 0.3801, 0.6788, 0.7342], ["O", 0.1423, 0.8056, 0.9657], ["O", 0.9029, 0.8509, 0.8113], ["O", 0.1158, 0.8611, 0.8615], ["Si", 0.1588, 0.4098, 0.9285], ["O", 0.3262, 0.1629, 0.6324], ["O", 0.3723, 0.0281, 0.6762], ["O", 0.1754, 0.8785, 0.6347], ["O", 0.3343, 0.2816, 0.7109], ["Si", 0.056, 0.4231, 0.7977], ["O", 0.6589, 0.839, 0.6303], ["O", 0.4053, 0.415, 0.8096], ["Ga", 0.6457, 0.7266, 0.717], ["O", 0.0566, 0.176, 0.7162], ["O", 0.6541, 0.6369, 0.7887], ["O", 0.3756, 0.8656, 0.8165], ["Si", 0.2498, 0.0272, 0.6551], ["O", 0.362, 0.6668, 0.6335], ["O", 0.5001, 0.4896, 0.9633], ["O", 0.5038, 0.8742, 0.6811], ["O", 0.1662, 0.3554, 0.9619], ["Si", 0.5331, 0.9946, 0.8275], ["Ga", 0.3952, 0.1903, 0.8421], ["Ga", 0.5785, 0.4041, 0.9408], ["O", 0.6431, 0.8402, 0.9632], ["O", 0.9971, 0.9856, 0.9658], ["Ga", 0.8662, 0.3244, 0.7385], ["O", 0.8028, 0.1184, 0.7372], ["O", 0.7154, 0.8713, 0.8902], ["O", 0.9552, 0.3197, 0.6747], ["Si", 0.8877, 0.0612, 0.716], ["O", 0.5679, 0.9662, 0.8613], ["O", 0.6934, 0.3257, 0.7902], ["Si", 0.6693, 0.4939, 0.6451], ["O", 0.4715, 0.246, 0.9177], ["O", 0.1529, 0.3715, 0.6347], ["O", 0.5017, 0.0031, 0.631], ["O", 0.511, 0.1334, 0.8298], ["O", 0.3353, 0.1373, 0.965], ["O", 0.4027, 0.5396, 0.7604], ["Si", 0.0134, 0.0082, 0.9313], ["Ga", 0.4886, 0.7115, 0.6644], ["O", 0.6779, 0.5403, 0.9112], ["Si", 0.3289, 0.1068, 0.9298], ["Ga", 0.4484, 0.4169, 0.737], ["Si", 0.5079, 0.0106, 0.6664], ["O", 0.5768, 0.8228, 0.7441], ["O", 0.8239, 0.1531, 0.6303], ["Ga", 0.9485, 0.795, 0.8443], ["O", 0.1511, 0.0548, 0.6784], ["O", 0.2336, 0.3834, 0.8532], ["Ga", 0.1216, 0.8337, 0.9], ["O", 0.3012, 0.9559, 0.9154], ["O", 0.7117, 0.1135, 0.9094], ["Si", 0.005, 0.6578, 0.9513], ["O", 0.2265, 0.1572, 0.8278], ["O", 0.8622, 0.5929, 0.8087], ["O", 0.7149, 0.3881, 0.848], ["O", 0.9765, 0.9843, 0.6326], ["Si", 0.4966, 0.8416, 0.9518], ["O", 0.4628, 0.5836, 0.8841], ["O", 0.6563, 0.0085, 0.8047], ["Si", 0.7937, 0.419, 0.8171], ["Si", 0.4816, 0.5708, 0.7933], ["Si", 0.8152, 0.1754, 0.6643], ["Ga", 0.101, 0.6438, 0.7073], ["Si", 0.1847, 0.1348, 0.7102], ["O", 0.445, 0.6143, 0.7032], ["Si", 0.5769, 0.2462, 0.7638], ["O", 0.6696, 0.3552, 0.6298], ["O", 0.18, 0.5885, 0.8047], ["O", 0.9154, 0.7496, 0.7604], ["Si", 0.3162, 0.6978, 0.8246], ["O", 0.9241, 0.3844, 0.82], ["O", 0.8604, 0.8973, 0.724], ["Ga", 0.8158, 0.8824, 0.6539], ["O", 0.9872, 0.3393, 0.92], ["O", 0.9213, 0.4804, 0.7138], ["O", 0.6476, 0.5635, 0.7313], ["O", 0.0039, 0.518, 0.9661], ["Ga", 0.66, 0.4775, 0.8729], ["O", 0.2812, 0.6831, 0.8588], ["O", 0.5193, 0.076, 0.7608], ["O", 0.6756, 0.345, 0.9647], ["Ga", 0.7547, 0.4917, 0.7128], ["O", 0.2285, 0.5774, 0.9209], ["O", 0.4509, 0.6758, 0.8133], ["Si", 0.0818, 0.451, 0.6548]]}, "structure_after_r2scan": {"lattice_angstrom": [[9.228, 5.328, 0.0], [-9.228, 5.328, 0.0], [0.0, 0.0, 45.921]], "sites_fractional": [["Si", 0.9989, 0.5006, 0.5966], ["Si", 0.169, 0.8406, 0.5987], ["Si", 0.9939, 0.9972, 0.5971], ["Si", 0.1645, 0.3398, 0.5985], ["Si", 0.3405, 0.6687, 0.5987], ["Si", 0.3317, 0.1674, 0.5968], ["Si", 0.5017, 0.5001, 0.5968], ["Si", 0.6633, 0.8343, 0.5949], ["Si", 0.5002, 0.0012, 0.5959], ["Si", 0.6666, 0.335, 0.5949], ["Si", 0.8312, 0.6662, 0.5959], ["Si", 0.8314, 0.1649, 0.5949], ["C", 0.1697, 0.6706, 0.5858], ["C", 0.3333, 0.002, 0.5831], ["C", 0.1631, 0.1687, 0.5852], ["C", 0.3344, 0.5, 0.584], ["C", 0.4984, 0.8348, 0.5824], ["C", 0.4977, 0.3327, 0.5827], ["C", 0.6658, 0.6674, 0.5824], ["C", 0.8318, 0.9995, 0.582], ["C", 0.6663, 0.1681, 0.5827], ["C", 0.8346, 0.5022, 0.5824], ["C", 0.9998, 0.8329, 0.5839], ["C", 0.9985, 0.334, 0.5829], ["Si", 0.1678, 0.6681, 0.5431], ["Si", 0.333, 0.9999, 0.5421], ["Si", 0.1657, 0.1674, 0.5428], ["Si", 0.3336, 0.4997, 0.5425], ["Si", 0.4991, 0.8331, 0.5417], ["Si", 0.499, 0.3329, 0.5418], ["Si", 0.6663, 0.6665, 0.5416], ["Si", 0.8333, 0.9998, 0.5415], ["Si", 0.6664, 0.1668, 0.5416], ["Si", 0.834, 0.5006, 0.5416], ["Si", 0.0001, 0.8329, 0.5423], ["Si", 0.0, 0.3334, 0.5419], ["C", 0.1667, 0.5, 0.5284], ["C", 0.3333, 0.8333, 0.5284], ["C", 0.1667, 1.0, 0.5284], ["C", 0.3333, 0.3333, 0.5284], ["C", 0.5, 0.6667, 0.5284], ["C", 0.5, 0.1667, 0.5284], ["C", 0.6667, 0.5, 0.5284], ["C", 0.8333, 0.8333, 0.5284], ["C", 0.6667, 1.0, 0.5284], ["C", 0.8333, 0.3333, 0.5284], ["C", 0.0, 0.6667, 0.5284], ["C", 0.0, 0.1667, 0.5284], ["Si", 0.1667, 0.5, 0.4871], ["Si", 0.3333, 0.8333, 0.4871], ["Si", 0.1667, 1.0, 0.4871], ["Si", 0.3333, 0.3333, 0.4871], ["Si", 0.5, 0.6667, 0.4871], ["Si", 0.5, 0.1667, 0.4871], ["Si", 0.6667, 0.5, 0.4871], ["Si", 0.8333, 0.8333, 0.4871], ["Si", 0.6667, 1.0, 0.4871], ["Si", 0.8333, 0.3333, 0.4871], ["Si", 0.0, 0.6667, 0.4871], ["Si", 0.0, 0.1667, 0.4871], ["C", 0.1667, 0.6667, 0.4734], ["C", 0.3333, 0.0, 0.4734], ["C", 0.1667, 0.1667, 0.4734], ["C", 0.3333, 0.5, 0.4734], ["C", 0.5, 0.8333, 0.4734], ["C", 0.5, 0.3333, 0.4734], ["C", 0.6667, 0.6667, 0.4734], ["C", 0.8333, 0.0, 0.4734], ["C", 0.6667, 0.1667, 0.4734], ["C", 0.8333, 0.5, 0.4734], ["C", 0.0, 0.8333, 0.4734], ["C", 0.0, 0.3333, 0.4734], ["Si", 0.1667, 0.6667, 0.4323], ["Si", 0.3333, 0.0, 0.4323], ["Si", 0.1667, 0.1667, 0.4323], ["Si", 0.3333, 0.5, 0.4323], ["Si", 0.5, 0.8333, 0.4323], ["Si", 0.5, 0.3333, 0.4323], ["Si", 0.6667, 0.6667, 0.4323], ["Si", 0.8333, 0.0, 0.4323], ["Si", 0.6667, 0.1667, 0.4323], ["Si", 0.8333, 0.5, 0.4323], ["Si", 0.0, 0.8333, 0.4323], ["Si", 0.0, 0.3333, 0.4323], ["C", 1.0, 0.5, 0.4187], ["C", 0.1667, 0.8333, 0.4187], ["C", 0.0, 0.0, 0.4187], ["C", 0.1667, 0.3333, 0.4187], ["C", 0.3333, 0.6667, 0.4187], ["C", 0.3333, 0.1667, 0.4187], ["C", 0.5, 0.5, 0.4187], ["C", 0.6667, 0.8333, 0.4187], ["C", 0.5, 1.0, 0.4187], ["C", 0.6667, 0.3333, 0.4187], ["C", 0.8333, 0.6667, 0.4187], ["C", 0.8333, 0.1667, 0.4187], ["Si", 1.0, 0.5, 0.3774], ["Si", 0.1667, 0.8333, 0.3774], ["Si", 0.0, 0.0, 0.3774], ["Si", 0.1667, 0.3333, 0.3774], ["Si", 0.3333, 0.6667, 0.3774], ["Si", 0.3333, 0.1667, 0.3774], ["Si", 0.5, 0.5, 0.3774], ["Si", 0.6667, 0.8333, 0.3774], ["Si", 0.5, 1.0, 0.3774], ["Si", 0.6667, 0.3333, 0.3774], ["Si", 0.8333, 0.6667, 0.3774], ["Si", 0.8333, 0.1667, 0.3774], ["C", 0.1667, 0.6667, 0.3637], ["C", 0.3333, 0.0, 0.3637], ["C", 0.1667, 0.1667, 0.3637], ["C", 0.3333, 0.5, 0.3637], ["C", 0.5, 0.8333, 0.3637], ["C", 0.5, 0.3333, 0.3637], ["C", 0.6667, 0.6667, 0.3637], ["C", 0.8333, 0.0, 0.3637], ["C", 0.6667, 0.1667, 0.3637], ["C", 0.8333, 0.5, 0.3637], ["C", 0.0, 0.8333, 0.3637], ["C", 0.0, 0.3333, 0.3637], ["H", 0.1667, 0.6667, 0.3404], ["H", 0.3333, 0.0, 0.3404], ["H", 0.1667, 0.1667, 0.3404], ["H", 0.3333, 0.5, 0.3404], ["H", 0.5, 0.8333, 0.3404], ["H", 0.5, 0.3333, 0.3404], ["H", 0.6667, 0.6667, 0.3404], ["H", 0.8333, 0.0, 0.3404], ["H", 0.6667, 0.1667, 0.3404], ["H", 0.8333, 0.5, 0.3404], ["H", 0.0, 0.8333, 0.3404], ["H", 0.0, 0.3333, 0.3404], ["Si", 0.9997, 0.4989, 0.0017], ["Si", 0.1644, 0.8285, 0.0011], ["Si", 0.0006, 0.9976, 0.0007], ["Si", 0.1671, 0.3365, 0.9978], ["Si", 0.3361, 0.6689, 0.0016], ["Si", 0.3342, 0.1608, 0.9999], ["Si", 0.4989, 0.4952, 0.9986], ["Si", 0.6652, 0.8323, 0.9998], ["Si", 0.5006, 0.9983, 0.0009], ["Si", 0.6683, 0.3337, 1.0], ["Si", 0.8367, 0.6641, 0.0001], ["Si", 0.832, 0.1654, 0.9991], ["C", 0.168, 0.6647, 0.0148], ["C", 0.3324, 0.9953, 0.0138], ["C", 0.1683, 0.1683, 0.012], ["C", 0.3339, 0.4994, 0.0126], ["C", 0.5025, 0.8338, 0.0152], ["C", 0.4989, 0.33, 0.0135], ["C", 0.6677, 0.6652, 0.0118], ["C", 0.8331, 0.9989, 0.0128], ["C", 0.667, 0.1658, 0.0133], ["C", 0.8335, 0.4987, 0.0149], ["C", 1.0, 0.8323, 0.0145], ["C", 0.9996, 0.331, 0.0128], ["Si", 0.167, 0.6664, 0.0553], ["Si", 0.3331, 0.9989, 0.0549], ["Si", 0.1673, 0.1677, 0.0541], ["Si", 0.3332, 0.4994, 0.0543], ["Si", 0.5007, 0.8336, 0.0554], ["Si", 0.4996, 0.3327, 0.0545], ["Si", 0.667, 0.6664, 0.0541], ["Si", 0.8328, 0.9996, 0.0544], ["Si", 0.6667, 0.1666, 0.0546], ["Si", 0.833, 0.4997, 0.0552], ["Si", 0.9997, 0.8328, 0.0551], ["Si", 0.9999, 0.3327, 0.0544], ["C", 0.1667, 0.5, 0.0684], ["C", 0.3333, 0.8333, 0.0684], ["C", 0.1667, 1.0, 0.0684], ["C", 0.3333, 0.3333, 0.0684], ["C", 0.5, 0.6667, 0.0684], ["C", 0.5, 0.1667, 0.0684], ["C", 0.6667, 0.5, 0.0684], ["C", 0.8333, 0.8333, 0.0684], ["C", 0.6667, 1.0, 0.0684], ["C", 0.8333, 0.3333, 0.0684], ["C", 0.0, 0.6667, 0.0684], ["C", 0.0, 0.1667, 0.0684], ["Si", 0.1667, 0.5, 0.1097], ["Si", 0.3333, 0.8333, 0.1097], ["Si", 0.1667, 1.0, 0.1097], ["Si", 0.3333, 0.3333, 0.1097], ["Si", 0.5, 0.6667, 0.1097], ["Si", 0.5, 0.1667, 0.1097], ["Si", 0.6667, 0.5, 0.1097], ["Si", 0.8333, 0.8333, 0.1097], ["Si", 0.6667, 1.0, 0.1097], ["Si", 0.8333, 0.3333, 0.1097], ["Si", 0.0, 0.6667, 0.1097], ["Si", 0.0, 0.1667, 0.1097], ["C", 0.1667, 0.6667, 0.1234], ["C", 0.3333, 0.0, 0.1234], ["C", 0.1667, 0.1667, 0.1234], ["C", 0.3333, 0.5, 0.1234], ["C", 0.5, 0.8333, 0.1234], ["C", 0.5, 0.3333, 0.1234], ["C", 0.6667, 0.6667, 0.1234], ["C", 0.8333, 0.0, 0.1234], ["C", 0.6667, 0.1667, 0.1234], ["C", 0.8333, 0.5, 0.1234], ["C", 0.0, 0.8333, 0.1234], ["C", 0.0, 0.3333, 0.1234], ["Si", 0.1667, 0.6667, 0.1645], ["Si", 0.3333, 0.0, 0.1645], ["Si", 0.1667, 0.1667, 0.1645], ["Si", 0.3333, 0.5, 0.1645], ["Si", 0.5, 0.8333, 0.1645], ["Si", 0.5, 0.3333, 0.1645], ["Si", 0.6667, 0.6667, 0.1645], ["Si", 0.8333, 0.0, 0.1645], ["Si", 0.6667, 0.1667, 0.1645], ["Si", 0.8333, 0.5, 0.1645], ["Si", 0.0, 0.8333, 0.1645], ["Si", 0.0, 0.3333, 0.1645], ["C", 1.0, 0.5, 0.1781], ["C", 0.1667, 0.8333, 0.1781], ["C", 0.0, 0.0, 0.1781], ["C", 0.1667, 0.3333, 0.1781], ["C", 0.3333, 0.6667, 0.1781], ["C", 0.3333, 0.1667, 0.1781], ["C", 0.5, 0.5, 0.1781], ["C", 0.6667, 0.8333, 0.1781], ["C", 0.5, 1.0, 0.1781], ["C", 0.6667, 0.3333, 0.1781], ["C", 0.8333, 0.6667, 0.1781], ["C", 0.8333, 0.1667, 0.1781], ["Si", 1.0, 0.5, 0.2193], ["Si", 0.1667, 0.8333, 0.2193], ["Si", 0.0, 0.0, 0.2193], ["Si", 0.1667, 0.3333, 0.2193], ["Si", 0.3333, 0.6667, 0.2193], ["Si", 0.3333, 0.1667, 0.2193], ["Si", 0.5, 0.5, 0.2193], ["Si", 0.6667, 0.8333, 0.2193], ["Si", 0.5, 1.0, 0.2193], ["Si", 0.6667, 0.3333, 0.2193], ["Si", 0.8333, 0.6667, 0.2193], ["Si", 0.8333, 0.1667, 0.2193], ["C", 0.1667, 0.6667, 0.2331], ["C", 0.3333, 0.0, 0.2331], ["C", 0.1667, 0.1667, 0.2331], ["C", 0.3333, 0.5, 0.2331], ["C", 0.5, 0.8333, 0.2331], ["C", 0.5, 0.3333, 0.2331], ["C", 0.6667, 0.6667, 0.2331], ["C", 0.8333, 0.0, 0.2331], ["C", 0.6667, 0.1667, 0.2331], ["C", 0.8333, 0.5, 0.2331], ["C", 0.0, 0.8333, 0.2331], ["C", 0.0, 0.3333, 0.2331], ["H", 0.1667, 0.6667, 0.2564], ["H", 0.3333, 0.0, 0.2564], ["H", 0.1667, 0.1667, 0.2564], ["H", 0.3333, 0.5, 0.2564], ["H", 0.5, 0.8333, 0.2564], ["H", 0.5, 0.3333, 0.2564], ["H", 0.6667, 0.6667, 0.2564], ["H", 0.8333, 0.0, 0.2564], ["H", 0.6667, 0.1667, 0.2564], ["H", 0.8333, 0.5, 0.2564], ["H", 0.0, 0.8333, 0.2564], ["H", 0.0, 0.3333, 0.2564], ["Ga", 0.3561, 0.6595, 0.8927], ["Ga", 0.7671, 0.7261, 0.9025], ["O", 0.9991, 0.3965, 0.7647], ["O", 0.6826, 0.7369, 0.6777], ["O", 0.0208, 0.6536, 0.9171], ["O", 0.6948, 0.3275, 0.7383], ["O", 0.2401, 0.3426, 0.9081], ["O", 0.9677, 0.7128, 0.7096], ["O", 0.4998, 0.9798, 0.9648], ["O", 0.1103, 0.2948, 0.801], ["Si", 0.3371, 0.3975, 0.8791], ["Si", 0.8227, 0.694, 0.7935], ["O", 0.1811, 0.0911, 0.9203], ["O", 0.3579, 0.695, 0.9661], ["O", 0.4427, 0.3304, 0.8676], ["O", 0.2291, 0.6977, 0.7358], ["O", 0.7853, 0.6624, 0.8656], ["O", 0.4902, 0.8329, 0.9155], ["O", 0.5271, 0.5002, 0.6329], ["Si", 0.2325, 0.2946, 0.8212], ["O", 0.1328, 0.9802, 0.7335], ["Ga", 0.6208, 0.9807, 0.7656], ["O", 0.9549, 0.8515, 0.9145], ["O", 0.9314, 0.0802, 0.9198], ["O", 0.8316, 0.0322, 0.6815], ["O", 0.456, 0.2878, 0.7636], ["Si", 0.9785, 0.8313, 0.7334], ["O", 0.6755, 0.4698, 0.6792], ["O", 0.6685, 0.1493, 0.6753], ["Si", 0.6336, 0.9437, 0.8931], ["Si", 0.8588, 0.1744, 0.9292], ["O", 0.8087, 0.6499, 0.6325], ["O", 0.9953, 0.4907, 0.6322], ["O", 0.1721, 0.5705, 0.6772], ["O", 0.8255, 0.162, 0.9635], ["O", 0.86, 0.6582, 0.9643], ["Ga", 0.3785, 0.6708, 0.7343], ["O", 0.1415, 0.8034, 0.9656], ["O", 0.8943, 0.8364, 0.8135], ["O", 0.1214, 0.8661, 0.8626], ["Si", 0.1544, 0.4028, 0.9287], ["O", 0.3252, 0.1595, 0.6325], ["O", 0.3764, 0.0279, 0.676], ["O", 0.1773, 0.8742, 0.6345], ["O", 0.3301, 0.2661, 0.7113], ["Si", 0.0502, 0.4082, 0.7976], ["O", 0.6584, 0.8347, 0.6304], ["O", 0.3969, 0.401, 0.8091], ["Ga", 0.641, 0.7176, 0.7169], ["O", 0.0539, 0.1594, 0.7173], ["O", 0.6488, 0.6208, 0.7899], ["O", 0.372, 0.8517, 0.8169], ["Si", 0.2517, 0.0225, 0.6547], ["O", 0.3612, 0.6644, 0.6335], ["O", 0.4967, 0.4851, 0.9634], ["O", 0.5021, 0.8694, 0.6811], ["O", 0.1635, 0.3494, 0.9619], ["Si", 0.5292, 0.9786, 0.8288], ["Ga", 0.3787, 0.1628, 0.8441], ["Ga", 0.5758, 0.3982, 0.942], ["O", 0.6419, 0.8353, 0.9634], ["O", 0.9979, 0.9861, 0.9656], ["Ga", 0.8608, 0.3116, 0.7384], ["O", 0.8003, 0.108, 0.737], ["O", 0.7166, 0.856, 0.8921], ["O", 0.9626, 0.3072, 0.6742], ["Si", 0.8843, 0.0493, 0.7159], ["O", 0.5683, 0.9415, 0.8614], ["O", 0.6769, 0.31, 0.794], ["Si", 0.6693, 0.4933, 0.6458], ["O", 0.4742, 0.242, 0.9179], ["O", 0.1571, 0.3677, 0.634], ["O", 0.5039, 0.0015, 0.6311], ["O", 0.5045, 0.114, 0.8346], ["O", 0.3373, 0.1361, 0.9651], ["O", 0.4013, 0.53, 0.7599], ["Si", 0.0174, 0.0061, 0.9313], ["Ga", 0.4885, 0.7086, 0.6639], ["O", 0.6739, 0.5297, 0.9119], ["Si", 0.3336, 0.1021, 0.9304], ["Ga", 0.4485, 0.4067, 0.7363], ["Si", 0.5112, 0.0084, 0.6663], ["O", 0.5723, 0.8152, 0.7442], ["O", 0.8243, 0.1478, 0.6302], ["Ga", 0.9502, 0.7892, 0.8462], ["O", 0.1478, 0.0399, 0.6785], ["O", 0.2232, 0.3599, 0.8526], ["Ga", 0.1271, 0.8322, 0.901], ["O", 0.3084, 0.9518, 0.9158], ["O", 0.7112, 0.0999, 0.9093], ["Si", 0.0049, 0.6548, 0.9515], ["O", 0.2209, 0.1387, 0.8262], ["O", 0.8582, 0.5785, 0.8099], ["O", 0.7182, 0.3778, 0.8508], ["O", 0.976, 0.979, 0.6326], ["Si", 0.4952, 0.8353, 0.9522], ["O", 0.4561, 0.5665, 0.8826], ["O", 0.6509, 0.0006, 0.8049], ["Si", 0.7889, 0.4056, 0.8191], ["Si", 0.4761, 0.5567, 0.7931], ["Si", 0.8189, 0.1649, 0.6643], ["Ga", 0.0955, 0.6209, 0.7078], ["Si", 0.181, 0.1182, 0.7104], ["O", 0.4425, 0.6088, 0.7028], ["Si", 0.5774, 0.244, 0.765], ["O", 0.6707, 0.3564, 0.6302], ["O", 0.1757, 0.5727, 0.8051], ["O", 0.911, 0.7415, 0.7629], ["Si", 0.3124, 0.6833, 0.8248], ["O", 0.918, 0.3678, 0.82], ["O", 0.854, 0.8845, 0.7248], ["Ga", 0.8145, 0.8612, 0.6521], ["O", 0.9828, 0.3349, 0.9202], ["O", 0.9182, 0.4574, 0.7115], ["O", 0.6453, 0.5572, 0.7311], ["O", 0.0038, 0.5156, 0.9662], ["Ga", 0.6515, 0.463, 0.874], ["O", 0.2774, 0.6678, 0.8589], ["O", 0.5236, 0.0754, 0.76], ["O", 0.675, 0.3407, 0.965], ["Ga", 0.7708, 0.5033, 0.713], ["O", 0.228, 0.5703, 0.9208], ["O", 0.4472, 0.6628, 0.8131], ["Si", 0.0835, 0.4421, 0.6543]]}, "definitions": "The barrier for holes is the channel's valence edge less the insulator's, and that for electrons is the insulator's conduction edge less the channel's. By our own rule, the glass's valence edge passes over one filled level for every 20 anions, which in oxides usually puts it 0.2 to 0.7 eV under the highest, and with nitrogen can put it further. Its conduction edge passes over up to as many empty levels that are spread over fewer than ten atoms.", "run_times": ["r²SCAN and HSE06 on the channel's crystal (8 atoms): 8 s on 16 vCPUs (Intel Xeon).", "melt, quench and vibrations of the glass with PET-MAD, 6 runs (112 atoms): 2,393 to 4,398 s each on 4 vCPUs (AMD EPYC).", "r²SCAN relaxation of the glass in the DFT code, 6 runs (112 atoms): 117 to 2,294 s each on 16 vCPUs (AMD EPYC, Intel Xeon).", "levels of the glass in the DFT code, once with HSE06 and twice with dielectric-dependent PBE0, 6 runs (112 atoms): 257 to 358 s each on 16 vCPUs (AMD EPYC).", "melt and quench of the insulator on the channel with PET-MAD, 10 runs (292 atoms): 528 to 5,545 s each on 16 vCPUs (AMD EPYC, Intel Xeon).", "r²SCAN relaxation of the stack in the DFT code, 10 runs (388 atoms): 215 to 471 s each on 16 vCPUs (Intel Xeon)."]}